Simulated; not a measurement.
{"formula": "BaAg2PuCl8", "space_group": "P-1", "property": "relaxed structure and formation energy", "method": {"name": "r²SCAN+U (U = 1 eV on Pu)", "program": "dft", "known_error": "On 18 oxides and halides of Np and Pu in our tests, each left out of the fit of its elements' energies, it missed measured formation enthalpies by 0.04 eV per atom on average, but, partly against estimated enthalpies, it put some halides 0.05 to 0.27 too low."}, "notes": ["A learned potential took the relaxation's first steps, and DFT finished it. No distortion of lower symmetry was looked for, except any that an order of spins or orbitals brings, so the crystal may be unstable against one.", "The values with spin–orbit coupling rest on a further run, with no atom moved and the spins started along c. All the others leave it out.", "The hull is built from a list of measured and predicted phases of these elements, in the same method. Most of those were relaxed by a learned potential and then loosely by DFT, which in a few left the potential's cell as it was.", "The energies of the metals with a U, and of O₂, F₂ and Cl₂, each have a shift that is fitted to measured formation enthalpies.", "The density takes Pu's mass number as 244.", "A label such as Cl1 counts that element's sites, in the structure's order.", "The formation energy is relative to fcc Ag, bcc Ba, Pu's fitted energy and Cl₂'s fitted energy.", "Our list of phases has no other structure of this formula, so none was compared.", "The moments on plutonium are the spins alone, without the orbital moment, which opposes the spin and is usually as large or larger. The real moments on plutonium, and their order, may be quite different, or they may vanish.", "Plutonium has no stable isotope, so this crystal is radioactive.", "The formation energy isn't corrected for spin–orbit coupling.", "In our tests on NpO₂ and PuO₂, the gap in r²SCAN+U was 0.9 to 1.4 eV too narrow (against the measured gaps in McCleskey et al., J. Appl. Phys. 113, 013515, 2013).", "r²SCAN+U can choose the wrong magnetic order, or give one to a crystal that really has none."], "caution": "Some of these results are doubtful; see the notes after them.", "values": {"formation_energy_eV_per_atom": -1.747, "energy_above_hull_meV_per_atom": 53, "band_gap_eV": 0.45, "gap_is_direct": true, "least_direct_gap_eV": 0.45, "density_g_per_cm3": 4.08, "volume_Å3_per_atom": 29.9, "magnetic_order": "ferromagnetic", "kind_of_order_is_decided_in_this_method": false, "net_moment_μB_per_formula_unit": 4.0, "band_gap_with_spin_orbit_eV": 0.59, "dimensions_of_bonding": 3, "is_polar": false, "nearest_neighbours_Å": {"Ag–Cl": 2.47, "Pu–Cl": 2.6, "Ba–Cl": 3.06}, "neighbours": {"Ag": "4 Cl at 2.47 to 2.85 Å [AgCl₄, with angles of 91 to 159°]", "Ba": "6 Cl (2 at 3.06, 2 at 3.11 and 2 at 3.21 Å) [BaCl₆ octahedron, angles 68 to 112°]", "Pu": "6 Cl (4 at 2.60 and 2 at 2.67 Å) [PuCl₆ octahedron, angles 84 to 96°]", "Cl1": "1 Pu at 2.67 Å, 1 Ag at 2.85 Å and 1 Ba at 3.21 Å", "Cl2": "1 Pu at 2.60 Å and 1 Ba at 3.11 Å", "Cl3": "1 Ag at 2.47 Å and 1 Pu at 2.60 Å", "Cl4": "2 Ag at 2.50 and 2.69 Å (89° apart) and 1 Ba at 3.06 Å"}, "shortest_distances_of_other_pairs_Å": {"Ag–Ag": 3.65, "Ag–Pu": 3.75}, "lowest_mixture_of_other_formulas": [{"formula": "Ag3Cl4", "space_group": "P-1", "share_of_atoms": 0.389, "formation_energy_eV_per_atom": -0.613, "structure_is_by_analogy": true}, {"formula": "BaCl2", "space_group": "Fm-3m", "share_of_atoms": 0.25, "formation_energy_eV_per_atom": -2.935, "structure_is_from": "the Materials Project"}, {"formula": "PuCl3", "space_group": "P6_3/m", "share_of_atoms": 0.222, "formation_energy_eV_per_atom": -2.461, "structure_is_from": "the Materials Project"}, {"formula": "PuCl4", "space_group": "I4_1/a", "share_of_atoms": 0.139, "formation_energy_eV_per_atom": -2.027, "structure_is_by_analogy": true}], "energy_above_that_mixture_meV_per_atom": 53}, "structure": {"cell": {"a": 6.308, "b": 6.807, "c": 9.116, "alpha": 111.45, "beta": 91.66, "gamma": 98.49}, "sites": [["Ag", "2i", 0.4703, 0.3043, 0.7974], ["Ba", "1a", 0, 0, 0], ["Pu", "1b", 0, 0, 0.5], ["Cl", "2i", 0.0871, 0.7363, 0.2176], ["Cl", "2i", 0.1357, 0.7876, 0.6598], ["Cl", "2i", 0.3713, 0.2346, 0.5166], ["Cl", "2i", 0.4521, 0.2665, 0.0598]], "relaxed_in": "r²SCAN+U (U = 1 eV on Pu)", "before_relaxation": {"source": "a calculated one from the Alexandria database", "space_group": "P-1", "cell": {"a": 6.565, "b": 7.112, "c": 9.055, "alpha": 107.74, "beta": 90.27, "gamma": 99.07}, "sites": [["Ag", "2i", 0.4993, 0.3431, 0.802], ["Ba", "1a", 0, 0, 0], ["Pu", "1b", 0, 0, 0.5], ["Cl", "2i", 0.1084, 0.7635, 0.2321], ["Cl", "2i", 0.1355, 0.799, 0.665], ["Cl", "2i", 0.3534, 0.2335, 0.5281], ["Cl", "2i", 0.4264, 0.2657, 0.057]]}}, "notes_on_the_results": {"notes": ["The lowest orders that were compared lie within 1 meV per magnetic atom of each other, so in this method the crystal would order only below about 10 K, if at all, unless other pairs of spins couple more strongly.", "Through its 4 Cl, Ag shares an edge with 1 Ag, and corners with 3 Ba and 2 Pu. Through its 6 Cl, Ba shares edges with 2 Pu, and corners with 6 Ag. Through its 6 Cl, Pu shares edges with 2 Ba, and corners with 4 Ag.", "The BaCl₂ in the mixture lies 4 meV per atom below its usual form, which is in space group Pnma (COD 1528836).", "The magnetic order is undecided, since the lowest states are too close to rank with confidence.", "Occupations of the f shells' natural orbitals, out of 1 for each spin, with U = 1 eV on Pu: Pu, majority 0.99 × 4, 0.25, 0.18, 0.09 and minority 0.13, 0.11, 0.08, 0.04, 0.03 × 2, 0.00. These 5f orbitals are found without spin–orbit coupling, which would mix them, so the real states are combinations of them.", "The electrons with a U may settle in several states, and this is the lowest that a search found in this cell.", "The band gap is direct, at the zone-boundary point k = (0, 0, 0.5). Both edges of the gap belong to the majority spin. Here k is in the reciprocal axes of the conventional cell.", "Spin–orbit coupling changes the gap by at most a third, and on average narrows the direct gaps by under a third of the least one, so the bands are taken not to be inverted by it."]}, "run_times": {"relaxation_and_ground_state": ["The learned potential PET-OMat, first guess at the structure, which DFT may not use (12 atoms): 11 s on 4 vCPUs (AMD EPYC).", "r²SCAN+U single point, 4 runs (12 atoms, spin-polarised): from 54 s (18 k-points, light settings) to 2.6 min (24 k-points) on 4 vCPUs (Intel Xeon), summing to 6.5 min.", "r²SCAN+U single point, 22 runs (spin-polarised): from 21 s (12 atoms, 45 k-points, light settings) to 4.8 min (24 atoms, 60 k-points) on 16 vCPUs, summing to 24 min.", "r²SCAN+U search for the lowest filling of the orbitals, 2 runs (12 atoms, spin-polarised, light settings): 79 s (12 k-points) and 2.5 min (8 k-points) on 4 vCPUs (Intel Xeon).", "r²SCAN+U relaxation, 4 runs (spin-polarised): from 2.1 min (12 atoms, 60 k-points, 2 steps) to 18 min (24 atoms, 24 k-points, 11 steps) on 16 vCPUs (Intel Xeon), summing to 33 min.", "r²SCAN+U single point with band energies, 3 runs (12 atoms, spin-polarised): from 34 s (120 k-points, bands at 40 k-points) to 2.1 min (120 k-points, bands at 203 k-points) on 16 vCPUs, summing to 3.2 min.", "r²SCAN+U+SOC single point with band energies, 2 runs (12 atoms, 45 k-points): 5.0 min (bands at 18 k-points) and 16 min (with a search for the band edges over many further k-points) on 16 vCPUs (Intel Xeon).", "Together these used 22 vCPU-hours."]}}